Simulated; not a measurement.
{"material": "amorphous Ta₃₁Ge₃₀Si₂₄Nb₁₅ oxide", "nominal_atomic_percent": {"Ge": 9.29, "Nb": 4.64, "O": 69.04, "Si": 7.43, "Ta": 9.6}, "how_its_cells_were_made": "The learned potential PET-MAD-S 1.6 cooled 6 melts of about 98 atoms (starting temperature 4100 to 4500 K) at 91 to 99 K/ps, with its pressure corrected to DFT's, to 45% of their starting temperature, and then to 300 K in a few ps. VASP, in r²SCAN+rVV10 without spin, then relaxed each glass's atoms and volume at 0 K. Springs kept the hot anions from pairing. So fast a quench leaves more disorder than a real glass has, and the composition may really crystallise or unmix.", "cell": "Number 2 of 6. One cell's values scatter about the glass's.", "atoms_in_the_cell": {"Ge": 9, "Nb": 4, "O": 69, "Si": 8, "Ta": 10}, "structure": {"method": "A learned potential's quench, last relaxed in r²SCAN+rVV10 by our DFT code.", "cubic_cell_side_angstrom": 11.052, "positions_angstrom": {"Ge": [[5.3, 10.05, 10.93], [0.74, 2.98, 4.66], [4.37, 7.31, 9.74], [3.37, 0.3, 7.07], [0.86, 6.65, 7.65], [1.86, 0.97, 9.79], [9.0, 5.97, 8.21], [8.39, 10.07, 0.57], [9.8, 0.91, 9.08]], "Nb": [[0.83, 4.49, 2.0], [10.52, 4.07, 10.18], [0.49, 10.3, 1.5], [5.75, 2.7, 7.15]], "O": [[9.84, 3.44, 5.69], [2.13, 0.09, 8.3], [1.0, 8.39, 7.83], [3.92, 1.94, 7.15], [11.0, 6.09, 2.2], [8.78, 0.28, 10.41], [9.19, 1.64, 7.62], [0.24, 1.68, 9.63], [2.34, 5.76, 7.67], [4.81, 4.39, 7.11], [6.63, 3.98, 10.87], [2.98, 6.33, 10.12], [1.14, 3.97, 9.11], [10.41, 0.78, 1.5], [2.65, 3.93, 1.1], [6.95, 9.31, 10.98], [1.25, 8.5, 1.46], [1.59, 3.79, 5.92], [8.23, 8.23, 4.83], [0.36, 10.05, 5.92], [7.21, 6.09, 1.8], [10.66, 3.66, 3.45], [0.83, 5.14, 0.12], [7.68, 6.44, 9.19], [0.14, 6.32, 6.1], [9.42, 4.18, 8.27], [4.42, 4.08, 9.91], [8.01, 0.19, 1.86], [8.46, 3.21, 2.21], [9.89, 9.29, 0.96], [3.44, 6.45, 5.41], [4.83, 8.58, 5.51], [6.27, 2.32, 8.83], [6.82, 1.77, 0.69], [6.87, 8.89, 7.11], [6.47, 10.95, 3.86], [10.63, 6.31, 8.84], [4.6, 10.2, 7.51], [5.05, 10.47, 1.59], [9.19, 5.62, 3.99], [2.71, 0.01, 5.46], [9.08, 2.59, 10.19], [10.45, 10.43, 8.51], [3.91, 3.98, 4.59], [8.07, 1.9, 4.42], [5.45, 6.85, 3.67], [6.9, 4.57, 3.98], [7.48, 3.49, 6.61], [4.47, 2.1, 1.25], [5.11, 2.07, 3.5], [5.04, 0.51, 10.11], [3.02, 8.1, 3.55], [0.4, 1.35, 5.04], [8.58, 6.19, 6.57], [5.64, 6.63, 10.68], [0.01, 7.92, 4.1], [2.98, 2.25, 10.07], [9.54, 8.63, 6.91], [4.11, 8.91, 10.42], [1.62, 10.94, 0.14], [2.17, 5.58, 2.99], [4.98, 4.74, 2.2], [6.22, 1.16, 6.14], [1.1, 10.55, 3.32], [1.92, 2.92, 3.23], [9.19, 5.23, 10.82], [10.68, 3.17, 0.87], [8.3, 10.69, 5.77], [4.74, 7.59, 8.04]], "Si": [[7.27, 0.64, 5.04], [9.0, 3.15, 7.05], [5.24, 8.79, 7.06], [4.21, 7.52, 4.47], [6.16, 5.6, 2.94], [1.18, 10.99, 4.91], [10.93, 9.45, 7.33], [8.14, 9.14, 6.16]], "Ta": [[9.65, 6.95, 5.11], [7.25, 5.66, 10.98], [5.24, 2.44, 10.55], [3.84, 3.35, 2.79], [8.61, 3.72, 4.04], [3.23, 4.79, 6.18], [1.33, 7.34, 2.92], [2.59, 4.44, 10.26], [5.98, 0.87, 2.27], [8.95, 1.92, 0.92]]}}, "density": {"method": "The volume that VASP's r²SCAN+rVV10 gave after the learned potential's quench.", "known_error": "It was 4% from the measured density (root mean square) in 45 oxide glasses and dense films.", "g_per_cm3": 5.12}, "thermal_conductivity": {"method": "Calculated by the harmonic theory of Allen and Feldman, in r²SCAN+rVV10 without spin, by our plane-wave PAW DFT code. That relaxed the cell's atoms again at its volume, to 0.003 eV/Å, and found its force constants by perturbation theory, at 500 eV and Γ. They were interpolated to 4×4×4 wavevectors, with the long-ranged forces of the Born charges. A mode's diffusivity sums its couplings to the others by the heat flux, and we gave that sum's delta function a Gaussian's standard deviation of 1.3 meV, which is four spacings of the lower half of the modes. The modes have Bose–Einstein statistics, and the structure is frozen at every temperature. Anharmonicity, the long free paths of sound waves, any electrons' heat and a film's interfaces are left out.", "known_error": "It usually reads low, and it failed its check on films. For about 55 bulk oxide glasses at room temperature, it gave a median 0.8 of the measured value, and 0.65 to 1.1 for eight in ten. About a quarter of those were measured as diffusivities, which we multiplied by our own heat capacities. For 19 oxide and nitride films the median was 0.8 too, but that range was 0.5 to 1.6, and it predicted the changes between one laboratory's films no better than assuming none. In–Zn and In–Ga–Zn oxides read 0.45 to 0.75, and no oxide of Hf or Zr could be checked. Other temperatures are nearly unchecked, and the cold values can be much lower still, as Si₃N₄'s was at 100 K.", "cautions": ["Some of these results are doubtful; see the notes after them."], "at_300_k_w_per_m_k": 0.679, "along_x_y_and_z_at_300_k_w_per_m_k": [0.739, 0.616, 0.681], "by_temperature_w_per_m_k": {"100 K": 0.372, "150 K": 0.491, "200 K": 0.574, "250 K": 0.634, "300 K": 0.679, "400 K": 0.738, "500 K": 0.774, "600 K": 0.796}, "notes_on_the_results": {"cautions": ["In this cell, some interpolated modes away from Γ are imaginary, and are left out."]}}, "dielectric_response": {"method": "Perturbation theory in r²SCAN+rVV10 by our DFT code, on a shifted 2×2×2 mesh, with the ions' part from the harmonic modes at Γ. One soft mode can dominate that part in a cell.", "known_error": "These weren't themselves checked against measurements. In 356 oxide cells both constants were a median 2% above those of a method in VASP, whose static constant erred by about 25% against measured oxides. That one was 1.6 to 1.8 times too high for five of nine films with much La or Zr, and only 0.4 to 0.6 of the four highest measured constants, those of Nb₂O₅, SrTa₂O₆, LaLuO₃ and a bismuth borate.", "electronic_dielectric_constant": 3.49, "static_dielectric_constant": 14.1, "mean_born_charges_e": {"Ge": 3.64, "Nb": 5.5, "O": -2.05, "Si": 3.77, "Ta": 5.67}}, "run_times": ["r²SCAN+rVV10 relaxation, perturbation theory with a field and Allen–Feldman sums in our DFT code (100 atoms): 557 s on 16 vCPUs (AMD EPYC)."]}